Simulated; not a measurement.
{"material": "Rh₂Si on Ga₂AsP(001)", "family": "semiconductors under one contact", "design": {"semiconductor": "Ga2AsP", "face": "(001)", "contact": "Rh2Si"}, "name": "Rh₂Si on Ga₂AsP(001)", "semiconductor": "Ga2AsP", "semiconductor_face": "(001)", "contact": "Rh2Si", "contact_structure": "Co₂Si type", "contact_space_group": "Pnma", "spin": "none, so any magnetic order is left out", "terminating_element": null, "segregated_element": null, "method": "Periodic cells of alternating semiconductor and contact, each with two interfaces and its own orientation of the contact, which takes the strain. The learned potential PET-MAD chose each cell's endings and arrangement. Our DFT code then relaxed all but the semiconductor's middle in r²SCAN (PAW, 480 eV). A barrier joins r²SCAN's Fermi level to the bulk's HSE06 band edges through the electrostatic potential in that middle, with spin–orbit coupling in the valence edge. It and the interface energy are means of the cell's two interfaces. The interface energy is against the bulk semiconductor and the strained contact, whose strain energy is the learned potential's, at the chemical potentials given, which are in the middle of any range that is left free, and against the pure element for any added atoms. That with no reservoir has each cell at the potentials that favour it least, of those that the two crystals allow with the difference between the two mixed elements held as given. A relaxation has settled once its forces are under 0.12 eV/Å and the next step promises under 0.03 eV, or once they are under 0.35 eV/Å and two steps have gained under 0.03 eV.", "check_against_measurements": {"summary": "The calculated electron barriers were compared with 84 published values, for cleanly laid metals and a few silicides on 16 semiconductors, and their difference between two semiconductors under one contact was 0.42 eV off (root mean square), or 0.38 eV without two partly finished cases. Diamond, SiC, GaN and ZnO were then set aside, as their barriers had been 0.6 to 1.2 eV off in separate checks of changing the contact, and on the other eleven it was 0.30 eV off, against 0.58 eV for predicting none, with barriers that were 0.16 eV too low on average, and nearly 0.4 eV on ZnS, ZnTe and CdTe. The difference between two contacts on one III–V crystal was worse than predicting none, and so was that between two nitrides or other such compounds on Si or Ge. On Ge, counting a later comparison, six of the seven contacts that were calculated under 0.35 eV measure 0.49 to 0.60. The ordered alloys, InAs, GaSb, AlSb, AlP, BP, BAs, BeTe, CdSe, the polar faces of CdS, compound contacts on any of these but Si and Ge, hole barriers, interface energies and the effect of changing the face are unchecked.", "properties": {"electron barrier": {"bar": "missed, with an error in a change of 0.42 eV, against a bar of 0.40 and 1.50 for predicting no change, once two partly finished cases are counted", "least_change_taken_as_resolved": "0.45 eV"}}, "failed": {"a barrier's change between two contacts on one III–V crystal": "an error in a change of 0.22 eV, against a bar of 0.40 and 0.17 for predicting no change", "a barrier's change between two nitrides or other such compounds on Si or Ge": "an error in a change of 0.36 eV, against a bar of 0.40 and 0.26 for predicting no change"}}, "notes": ["arsenic's chemical potential is against its layers as r²SCAN relaxed them, which lie much further apart than in grey arsenic", "every interface is clean and at 0 K; the search lets the outer 3 to 4 Å of each crystal mix, which for a reactive metal can take up most or all of the contact, as that may be only 11 Å thick", "the search is short and can miss the lowest arrangement, and the barriers have no image lowering or band bending", "the k-mesh is shifted to leave out the zone's centre, so states at a band's very edge aren't sampled; a negative barrier means that the Fermi level lies in the band, and its size is rough", "VASP supplied the band edges' small steps from the k-mesh to the true extrema, and the spin–orbit shift", "the two mixed elements' chemical potentials differ as the energies of formation of GaAs and GaP do, or as nearly as the contact allows", "Ga₂AsP is an ordered crystal, which stands for the alloy with equal parts"], "caution": "Some of these results are doubtful; see the notes after them.", "electron_barrier_eV": 1.09, "hole_barrier_eV": 0.72, "hse06_band_gap_eV": 1.81, "interface_energy_J_per_m2": 0.97, "interface_energy_with_no_reservoir_J_per_m2": 1.29, "values_are": "means over the cells", "cells_without_a_result": 0, "barrier_standard_error_eV": 0.07, "barrier_standard_error_is": "from the 0.14 eV by which such a contact's cells usually scatter", "chemical_potentials_against_the_elements_eV": {"Ga": -0.44, "As": -0.44, "P": -0.59, "Rh": -0.56, "Si": -1.12}, "cells": [{"contact_face": "(011)", "contact_strains_percent": [1.9, -0.1], "area_angstrom2": 92.7, "formula": "As24Ga53P30Rh69Si32", "electron_barrier_eV": 1.08, "hole_barrier_eV": 0.72, "interface_energy_J_per_m2": 1.22, "k_mesh": [6, 2, 1], "largest_force_eV_per_angstrom": 0.098, "relaxation_settled": true, "thickest_mixed_layer_angstrom": 0.9, "contact_atoms": 101, "contact_atoms_over_3.6_angstrom_from_the_semiconductors": 64, "structure_from_the_learned_potential": {"lattice_angstrom": [[3.93, 3.931, 0.0], [-11.791, 11.792, 0.0], [3.421, -6.283, 38.898]], "species": ["Rh", "Rh", "Rh", "Rh", "Si", "Si", "Si", "Si", "Si", "Si", "Si", "Si", "Rh", "Rh", "Rh", "Rh", "Rh", "Rh", "Rh", "Rh", "Rh", "Rh", "Rh", "Rh", "P", "P", "P", "P", "P", "P", "Ga", "Ga", "Ga", "Ga", "Ga", "Ga", "As", "As", "As", "As", "As", "As", "Ga", "Ga", "Ga", "Ga", "Ga", "Ga", "P", "P", "P", "P", "P", "P", "Ga", "Ga", "Ga", "Ga", "Ga", "Ga", "As", "As", "As", "As", "As", "As", "Ga", "Ga", "Ga", "Ga", "Ga", "Ga", "P", "P", "P", "P", "P", "P", "Ga", "Ga", "Ga", "Ga", "Ga", "Ga", "As", "As", "As", "As", "As", "As", "Ga", "Ga", "Ga", "Ga", "Ga", "Ga", "P", "P", "P", "P", "P", "P", "Ga", "Ga", "Ga", "Ga", "Ga", "Ga", "As", "As", "As", "As", "As", "As", "Ga", "Ga", "Ga", "Ga", "Ga", "Ga", "P", "P", "P", "P", "P", "P", "Rh", "Ga", "Ga", "Ga", "Ga", "Ga", "Rh", "Rh", "Rh", "Rh", "Rh", "Rh", "Rh", "Rh", "Si", "Si", "Si", "Si", "Rh", "Si", "Si", "Si", "Rh", "Si", "Rh", "Rh", "Rh", "Rh", "Rh", "Rh", "Rh", "Rh", "Rh", "Rh", "Rh", "Rh", "Rh", "Rh", "Si", "Si", "Si", "Si", "Si", "Si", "Si", "Si", "Rh", "Rh", "Rh", "Rh", "Rh", "Rh", "Rh", "Rh", "Rh", "Rh", "Rh", "Rh", "Rh", "Rh", "Rh", "Rh", "Si", "Si", "Si", "Si", "Si", "Si", "Si", "Si", "Rh", "Rh", "Rh", "Rh", "Rh", "Rh", "Rh", "Rh", "Rh", "Rh", "Rh", "Rh"], "cartesian_positions_angstrom": [[-1.426, 3.742, -16.136], [-11.012, 11.861, -16.082], [-7.281, 9.693, -15.962], [-5.207, 5.843, -15.948], [0.434, 5.224, -16.008], [-8.543, 13.955, -15.925], [-2.776, 7.962, -15.88], [-5.476, 11.161, -15.821], [-6.321, 7.798, -15.086], [-9.282, 10.615, -15.026], [-0.234, 2.049, -15.074], [-3.366, 4.716, -15.03], [-1.481, 6.169, -14.868], [2.242, 4.276, -14.858], [-3.788, 9.841, -14.597], [-7.538, 12.102, -14.514], [-9.941, 13.521, -13.953], [-4.768, 12.477, -13.842], [-2.769, 2.793, -13.866], [-3.937, 7.061, -13.775], [-0.102, 3.91, -13.614], [-7.213, 14.766, -13.487], [-1.217, 8.406, -13.346], [-5.966, 8.857, -13.015], [-6.154, 6.482, -13.009], [-9.215, 11.736, -12.79], [-6.233, 11.151, -12.729], [-2.08, 6.38, -12.7], [2.049, 3.622, -12.687], [-1.931, 4.149, -12.271], [-7.833, 8.028, -11.458], [-4.19, 7.981, -11.401], [-7.816, 15.628, -11.239], [-0.142, 7.912, -11.165], [0.139, 3.923, -11.056], [-7.708, 11.704, -10.957], [-3.936, 9.93, -9.924], [-3.991, 6.014, -9.794], [0.048, 1.881, -9.773], [-7.818, 13.748, -9.68], [0.024, 5.936, -9.717], [-7.905, 9.722, -9.653], [-2.01, 9.86, -8.356], [-5.853, 9.809, -8.356], [-2.014, 5.924, -8.334], [-1.936, 1.978, -8.298], [-9.808, 13.725, -8.282], [-9.821, 9.8, -8.208], [-5.897, 11.743, -6.942], [-9.824, 11.785, -6.926], [-1.975, 7.887, -6.986], [-5.89, 7.868, -6.971], [1.965, 3.926, -6.97], [-1.961, 3.95, -6.974], [-7.861, 7.862, -5.61], [-7.861, 11.792, -5.61], [-3.93, 3.931, -5.61], [-3.93, 7.862, -5.61], [0.0, 0.0, -5.61], [0.0, 3.931, -5.61], [-7.861, 9.827, -4.171], [-7.861, 13.758, -4.171], [-3.93, 5.896, -4.171], [-3.93, 9.827, -4.171], [0.0, 1.965, -4.171], [0.0, 5.896, -4.171], [-5.896, 13.758, -2.731], [-9.826, 13.758, -2.731], [-1.965, 9.827, -2.731], [-5.896, 9.827, -2.731], [1.965, 5.896, -2.731], [-1.965, 5.896, -2.731], [-5.896, 11.792, -1.39], [-9.826, 11.792, -1.39], [-1.965, 7.862, -1.39], [-5.896, 7.862, -1.39], [1.965, 3.931, -1.39], [-1.965, 3.931, -1.39], [-7.861, 7.862, -0.048], [-7.861, 11.792, -0.048], [-3.93, 3.931, -0.048], [-3.93, 7.862, -0.048], [0.0, 0.0, -0.048], [0.0, 3.931, -0.048], [-7.861, 9.827, 1.39], [-7.861, 13.758, 1.39], [-3.93, 5.896, 1.39], [-3.93, 9.827, 1.39], [0.0, 1.965, 1.39], [0.0, 5.896, 1.39], [-5.896, 13.758, 2.83], [-9.826, 13.758, 2.83], [-1.965, 9.827, 2.83], [-5.896, 9.827, 2.83], [1.965, 5.896, 2.83], [-1.965, 5.896, 2.83], [-5.896, 11.792, 4.172], [-9.826, 11.792, 4.172], [-1.965, 7.862, 4.172], [-5.896, 7.862, 4.172], [1.965, 3.931, 4.172], [-1.965, 3.931, 4.172], [-7.861, 7.862, 5.513], [-7.861, 11.792, 5.513], [-3.93, 3.931, 5.513], [-3.93, 7.862, 5.513], [0.0, 0.0, 5.513], [0.0, 3.931, 5.513], [-7.787, 9.836, 6.955], [-7.706, 13.745, 6.924], [-3.985, 5.892, 6.923], [-3.959, 9.864, 6.978], [0.036, 1.946, 6.977], [-0.094, 5.888, 6.992], [-9.656, 13.707, 8.299], [1.93, 5.746, 8.354], [-5.913, 6.068, 8.379], [-2.123, 5.728, 8.44], [-9.669, 9.816, 8.452], [-5.892, 10.014, 8.479], [-2.174, 3.741, 9.655], [-5.66, 8.036, 9.724], [-9.697, 11.779, 9.72], [2.127, 3.766, 9.79], [-5.893, 11.924, 9.974], [-2.544, 8.697, 10.292], [-3.606, 6.68, 10.358], [-0.113, 4.286, 10.479], [0.136, 0.794, 10.796], [-7.857, 12.581, 11.167], [-1.313, 6.687, 11.286], [-7.198, 7.379, 11.287], [-9.191, 10.312, 11.624], [-4.415, 8.982, 11.613], [-3.158, 4.198, 11.672], [1.234, 2.782, 11.844], [-5.473, 11.517, 12.325], [-1.715, 9.173, 12.384], [-7.916, 14.72, 12.56], [0.399, 5.476, 12.606], [-3.954, 6.787, 12.734], [-7.026, 9.748, 12.696], [-1.148, 3.648, 12.86], [-10.08, 12.404, 12.898], [-5.984, 7.824, 13.62], [-6.43, 13.328, 13.686], [1.989, 4.135, 13.764], [-3.803, 10.204, 13.663], [-8.054, 11.638, 13.741], [-0.629, 7.481, 13.767], [-2.168, 5.688, 13.784], [-0.232, 1.728, 13.824], [-3.253, 8.122, 14.642], [-8.338, 8.901, 14.679], [-2.515, 2.975, 14.796], [-9.339, 13.902, 14.801], [-4.658, 5.605, 15.038], [-10.591, 11.389, 15.112], [-0.02, 4.298, 15.131], [-5.826, 10.297, 14.967], [-1.04, 6.842, 16.049], [-6.925, 12.696, 15.987], [-3.169, 10.573, 15.963], [2.617, 4.585, 16.082], [-5.281, 8.145, 16.049], [0.485, 2.151, 16.186], [-2.537, 5.016, 16.15], [-8.423, 10.901, 16.117], [-2.034, 8.79, 17.1], [-7.981, 14.603, 17.106], [0.704, 5.635, 17.147], [-5.112, 11.572, 17.053], [-3.546, 6.96, 17.215], [-9.487, 12.777, 17.261], [-1.393, 3.216, 17.293], [-7.191, 9.154, 17.171], [-4.55, 9.419, 18.077], [1.248, 3.473, 18.174], [-3.824, 4.295, 18.15], [-9.735, 10.141, 18.089], [-5.98, 6.884, 18.519], [-0.149, 0.971, 18.586], [-1.33, 5.681, 18.582], [-7.182, 11.58, 18.509], [-2.324, 8.156, 19.46], [-8.286, 14.04, 19.41], [-4.492, 11.871, 19.371], [1.301, 5.938, 19.475], [-6.6, 9.433, 19.507], [-0.787, 3.51, 19.613], [-3.834, 6.316, 19.565], [-9.791, 12.207, 19.578], [-3.328, 10.108, 20.509], [2.476, 4.164, 20.572], [-0.592, 6.981, 20.605], [-6.476, 12.873, 20.448], [-4.833, 8.258, 20.613], [0.995, 2.355, 20.694], [-2.693, 4.537, 20.696], [-8.585, 10.432, 20.59], [-5.891, 10.736, 21.454], [-0.069, 4.82, 21.648], [-5.119, 5.625, 21.638], [-11.104, 11.484, 21.551], [-7.26, 8.239, 21.929], [-1.451, 2.256, 22.005], [-2.651, 6.955, 22.03], [-8.513, 12.871, 21.892]]}, "structure_relaxed_in_r2scan": {"lattice_angstrom": [[3.93, 3.931, 0.0], [-11.791, 11.792, 0.0], [3.46, -6.314, 38.908]], "species": ["Rh", "Rh", "Rh", "Rh", "Si", "Si", "Si", "Si", "Si", "Si", "Si", "Si", "Rh", "Rh", "Rh", "Rh", "Rh", "Rh", "Rh", "Rh", "Rh", "Rh", "Rh", "Rh", "P", "P", "P", "P", "P", "P", "Ga", "Ga", "Ga", "Ga", "Ga", "Ga", "As", "As", "As", "As", "As", "As", "Ga", "Ga", "Ga", "Ga", "Ga", "Ga", "P", "P", "P", "P", "P", "P", "Ga", "Ga", "Ga", "Ga", "Ga", "Ga", "As", "As", "As", "As", "As", "As", "Ga", "Ga", "Ga", "Ga", "Ga", "Ga", "P", "P", "P", "P", "P", "P", "Ga", "Ga", "Ga", "Ga", "Ga", "Ga", "As", "As", "As", "As", "As", "As", "Ga", "Ga", "Ga", "Ga", "Ga", "Ga", "P", "P", "P", "P", "P", "P", "Ga", "Ga", "Ga", "Ga", "Ga", "Ga", "As", "As", "As", "As", "As", "As", "Ga", "Ga", "Ga", "Ga", "Ga", "Ga", "P", "P", "P", "P", "P", "P", "Rh", "Ga", "Ga", "Ga", "Ga", "Ga", "Rh", "Rh", "Rh", "Rh", "Rh", "Rh", "Rh", "Rh", "Si", "Si", "Si", "Si", "Rh", "Si", "Si", "Si", "Rh", "Si", "Rh", "Rh", "Rh", "Rh", "Rh", "Rh", "Rh", "Rh", "Rh", "Rh", "Rh", "Rh", "Rh", "Rh", "Si", "Si", "Si", "Si", "Si", "Si", "Si", "Si", "Rh", "Rh", "Rh", "Rh", "Rh", "Rh", "Rh", "Rh", "Rh", "Rh", "Rh", "Rh", "Rh", "Rh", "Rh", "Rh", "Si", "Si", "Si", "Si", "Si", "Si", "Si", "Si", "Rh", "Rh", "Rh", "Rh", "Rh", "Rh", "Rh", "Rh", "Rh", "Rh", "Rh", "Rh"], "cartesian_positions_angstrom": [[-1.461, 3.768, -16.124], [-10.988, 11.902, -16.058], [-7.347, 9.71, -16.003], [-5.231, 5.89, -15.952], [0.402, 5.245, -15.996], [-8.541, 13.978, -15.907], [-2.788, 7.979, -15.882], [-5.495, 11.15, -15.819], [-6.374, 7.838, -15.079], [-9.299, 10.59, -14.992], [-0.248, 2.081, -15.029], [-3.39, 4.754, -15.024], [-1.505, 6.214, -14.836], [2.236, 4.285, -14.915], [-3.786, 9.816, -14.562], [-7.528, 12.079, -14.484], [-9.92, 13.545, -13.964], [-4.739, 12.452, -13.845], [-2.797, 2.812, -13.878], [-3.928, 7.052, -13.792], [-0.087, 3.963, -13.601], [-7.218, 14.761, -13.491], [-1.199, 8.428, -13.308], [-5.916, 8.819, -12.976], [-6.14, 6.485, -12.996], [-9.22, 11.764, -12.796], [-6.211, 11.13, -12.711], [-2.101, 6.421, -12.626], [2.055, 3.657, -12.71], [-1.923, 4.186, -12.288], [-7.803, 8.012, -11.443], [-4.179, 7.961, -11.372], [-7.835, 15.619, -11.224], [-0.105, 7.909, -11.146], [0.168, 3.911, -11.062], [-7.704, 11.691, -10.969], [-3.928, 9.922, -9.898], [-3.989, 6.012, -9.77], [0.042, 1.879, -9.774], [-7.832, 13.728, -9.682], [0.025, 5.925, -9.719], [-7.897, 9.713, -9.649], [-2.016, 9.858, -8.329], [-5.849, 9.794, -8.341], [-2.004, 5.921, -8.322], [-1.938, 1.977, -8.291], [-9.818, 13.716, -8.275], [-9.827, 9.786, -8.214], [-5.9, 11.739, -6.94], [-9.826, 11.774, -6.925], [-1.972, 7.882, -6.972], [-5.888, 7.861, -6.952], [1.967, 3.922, -6.966], [-1.959, 3.949, -6.965], [-7.861, 7.862, -5.61], [-7.861, 11.792, -5.61], [-3.93, 3.931, -5.61], [-3.93, 7.862, -5.61], [0.0, 0.0, -5.61], [0.0, 3.931, -5.61], [-7.861, 9.827, -4.171], [-7.861, 13.758, -4.171], [-3.93, 5.896, -4.171], [-3.93, 9.827, -4.171], [0.0, 1.965, -4.171], [0.0, 5.896, -4.171], [-5.896, 13.758, -2.731], [-9.826, 13.758, -2.731], [-1.965, 9.827, -2.731], [-5.896, 9.827, -2.731], [1.965, 5.896, -2.731], [-1.965, 5.896, -2.731], [-5.896, 11.792, -1.39], [-9.826, 11.792, -1.39], [-1.965, 7.862, -1.39], [-5.896, 7.862, -1.39], [1.965, 3.931, -1.39], [-1.965, 3.931, -1.39], [-7.861, 7.862, -0.048], [-7.861, 11.792, -0.048], [-3.93, 3.931, -0.048], [-3.93, 7.862, -0.048], [0.0, 0.0, -0.048], [0.0, 3.931, -0.048], [-7.861, 9.827, 1.39], [-7.861, 13.758, 1.39], [-3.93, 5.896, 1.39], [-3.93, 9.827, 1.39], [0.0, 1.965, 1.39], [0.0, 5.896, 1.39], [-5.896, 13.758, 2.83], [-9.826, 13.758, 2.83], [-1.965, 9.827, 2.83], [-5.896, 9.827, 2.83], [1.965, 5.896, 2.83], [-1.965, 5.896, 2.83], [-5.896, 11.792, 4.172], [-9.826, 11.792, 4.172], [-1.965, 7.862, 4.172], [-5.896, 7.862, 4.172], [1.965, 3.931, 4.172], [-1.965, 3.931, 4.172], [-7.861, 7.862, 5.513], [-7.861, 11.792, 5.513], [-3.93, 3.931, 5.513], [-3.93, 7.862, 5.513], [0.0, 0.0, 5.513], [0.0, 3.931, 5.513], [-7.778, 9.83, 6.94], [-7.728, 13.743, 6.917], [-3.992, 5.888, 6.905], [-3.959, 9.865, 6.967], [0.018, 1.948, 6.992], [-0.101, 5.888, 6.992], [-9.673, 13.707, 8.312], [1.91, 5.737, 8.377], [-5.914, 6.042, 8.372], [-2.141, 5.747, 8.436], [-9.68, 9.801, 8.414], [-5.885, 9.993, 8.488], [-2.168, 3.758, 9.634], [-5.64, 7.997, 9.701], [-9.646, 11.746, 9.689], [2.16, 3.762, 9.798], [-5.875, 11.926, 9.942], [-2.546, 8.675, 10.28], [-3.612, 6.661, 10.39], [-0.111, 4.272, 10.479], [0.194, 0.757, 10.788], [-7.812, 12.547, 11.166], [-1.289, 6.694, 11.251], [-7.19, 7.393, 11.281], [-9.222, 10.355, 11.662], [-4.408, 9.003, 11.597], [-3.142, 4.189, 11.669], [1.246, 2.795, 11.844], [-5.478, 11.538, 12.316], [-1.737, 9.191, 12.393], [-7.931, 14.701, 12.566], [0.399, 5.48, 12.606], [-3.982, 6.818, 12.752], [-7.044, 9.78, 12.706], [-1.144, 3.662, 12.868], [-10.087, 12.414, 12.908], [-5.983, 7.852, 13.622], [-6.434, 13.352, 13.708], [1.97, 4.132, 13.777], [-3.818, 10.208, 13.66], [-8.06, 11.657, 13.765], [-0.654, 7.515, 13.762], [-2.177, 5.707, 13.758], [-0.232, 1.721, 13.797], [-3.255, 8.127, 14.653], [-8.335, 8.924, 14.673], [-2.517, 3.022, 14.757], [-9.359, 13.895, 14.81], [-4.657, 5.621, 15.039], [-10.611, 11.381, 15.12], [-0.022, 4.3, 15.124], [-5.818, 10.327, 14.964], [-1.031, 6.86, 16.04], [-6.927, 12.72, 16.018], [-3.173, 10.585, 15.955], [2.587, 4.594, 16.074], [-5.278, 8.171, 16.046], [0.473, 2.148, 16.175], [-2.537, 5.033, 16.147], [-8.438, 10.91, 16.115], [-2.032, 8.801, 17.093], [-7.988, 14.626, 17.132], [0.69, 5.635, 17.147], [-5.115, 11.571, 17.057], [-3.548, 6.964, 17.231], [-9.497, 12.779, 17.278], [-1.39, 3.219, 17.289], [-7.191, 9.167, 17.172], [-4.57, 9.416, 18.086], [1.226, 3.46, 18.178], [-3.81, 4.312, 18.15], [-9.729, 10.176, 18.11], [-5.99, 6.873, 18.525], [-0.173, 0.964, 18.593], [-1.307, 5.694, 18.578], [-7.16, 11.597, 18.536], [-2.323, 8.165, 19.454], [-8.301, 14.071, 19.436], [-4.496, 11.878, 19.37], [1.294, 5.943, 19.483], [-6.586, 9.422, 19.512], [-0.782, 3.52, 19.612], [-3.84, 6.315, 19.572], [-9.791, 12.206, 19.594], [-3.322, 10.109, 20.521], [2.474, 4.174, 20.614], [-0.606, 6.976, 20.606], [-6.479, 12.889, 20.466], [-4.821, 8.248, 20.651], [0.974, 2.339, 20.713], [-2.678, 4.544, 20.702], [-8.566, 10.426, 20.609], [-5.906, 10.739, 21.446], [-0.067, 4.8, 21.668], [-5.093, 5.636, 21.638], [-11.08, 11.474, 21.577], [-7.265, 8.203, 21.936], [-1.459, 2.271, 22.031], [-2.643, 6.957, 22.044], [-8.5, 12.861, 21.911]]}}, {"contact_face": "(001)", "contact_strains_percent": [1.9, -5.5], "area_angstrom2": 61.8, "formula": "As20Ga41P20Rh58Si26", "electron_barrier_eV": 1.08, "hole_barrier_eV": 0.73, "interface_energy_J_per_m2": 0.83, "rough_electron_barriers_at_the_semiconductors_upper_and_lower_faces_from_the_field_in_its_middle_eV": [0.99, 1.17], "k_mesh": [6, 2, 1], "largest_force_eV_per_angstrom": 0.052, "relaxation_settled": true, "thickest_mixed_layer_angstrom": 2.2, "contact_atoms": 84, "contact_atoms_over_3.6_angstrom_from_the_semiconductors": 52, "structure_from_the_learned_potential": {"lattice_angstrom": [[3.93, 3.931, 0.0], [-7.861, 7.861, 0.0], [4.039, -2.411, 45.571]], "species": ["Rh", "Rh", "Rh", "Rh", "Rh", "Rh", "P", "Si", "Si", "Rh", "Rh", "Rh", "P", "Rh", "Rh", "P", "P", "Rh", "Ga", "Ga", "Ga", "Ga", "As", "As", "As", "As", "Ga", "Ga", "Ga", "Ga", "P", "P", "P", "P", "Ga", "Ga", "Ga", "Ga", "As", "As", "As", "As", "Ga", "Ga", "Ga", "Ga", "P", "P", "P", "P", "Ga", "Ga", "Ga", "Ga", "As", "As", "As", "As", "Ga", "Ga", "Ga", "Ga", "P", "P", "P", "P", "Ga", "Ga", "Ga", "Ga", "As", "As", "As", "As", "Ga", "Ga", "Ga", "Ga", "P", "P", "P", "P", "Ga", "Ga", "Ga", "Ga", "As", "As", "As", "As", "Ga", "Rh", "Ga", "Ga", "Ga", "Ga", "Rh", "Rh", "Rh", "Si", "Si", "Si", "Rh", "Rh", "Rh", "Rh", "Rh", "Rh", "Si", "Si", "Si", "Rh", "Rh", "Rh", "Rh", "Rh", "Rh", "Si", "Si", "Si", "Rh", "Rh", "Rh", "Rh", "Rh", "Rh", "Si", "Si", "Si", "Rh", "Rh", "Rh", "Rh", "Rh", "Rh", "Si", "Si", "Si", "Rh", "Rh", "Rh", "Rh", "Rh", "Rh", "Si", "Si", "Si", "Rh", "Rh", "Rh", "Rh", "Rh", "Rh", "Si", "Si", "Si", "Rh", "Rh", "Rh", "Rh", "Rh", "Rh", "Si", "Si", "Si"], "cartesian_positions_angstrom": [[-0.153, 4.393, -15.862], [-5.356, 9.564, -15.713], [-2.699, 7.045, -15.739], [-4.623, 5.123, -15.136], [-7.275, 7.642, -14.794], [-2.174, 2.171, -14.807], [2.15, 3.874, -14.514], [-0.573, 6.494, -14.517], [-3.132, 9.254, -14.426], [0.391, 2.483, -13.944], [-2.139, 4.897, -13.839], [-4.665, 7.604, -13.68], [-4.158, 5.513, -12.99], [-1.875, 7.803, -12.977], [-4.989, 10.337, -12.832], [-6.539, 8.534, -12.802], [-1.55, 3.002, -12.765], [0.396, 5.94, -12.328], [0.902, 3.61, -11.619], [-3.633, 7.823, -11.261], [3.837, 3.944, -11.025], [-0.586, 7.819, -10.89], [0.004, 5.693, -9.816], [-0.001, 2.085, -9.785], [-3.936, 9.753, -9.731], [-3.972, 5.925, -9.706], [-1.979, 2.022, -8.35], [-1.975, 5.837, -8.334], [1.928, 1.951, -8.308], [-5.91, 5.912, -8.245], [-1.959, 7.828, -6.974], [-5.906, 7.874, -6.934], [1.974, 3.954, -6.99], [-1.971, 3.924, -6.944], [-3.93, 3.931, -5.61], [-3.93, 7.862, -5.61], [0.0, 0.0, -5.61], [0.0, 3.931, -5.61], [-3.93, 5.896, -4.171], [-3.93, 9.827, -4.171], [0.0, 1.965, -4.171], [0.0, 5.896, -4.171], [-1.965, 9.827, -2.731], [-5.896, 9.827, -2.731], [1.965, 5.896, -2.731], [-1.965, 5.896, -2.731], [-1.965, 7.862, -1.39], [-5.896, 7.862, -1.39], [1.965, 3.931, -1.39], [-1.965, 3.931, -1.39], [-3.93, 3.931, -0.048], [-3.93, 7.862, -0.048], [0.0, 0.0, -0.048], [0.0, 3.931, -0.048], [-3.93, 5.896, 1.39], [-3.93, 9.827, 1.39], [0.0, 1.965, 1.39], [0.0, 5.896, 1.39], [-1.965, 9.827, 2.83], [-5.896, 9.827, 2.83], [1.965, 5.896, 2.83], [-1.965, 5.896, 2.83], [-1.965, 7.862, 4.172], [-5.896, 7.862, 4.172], [1.965, 3.931, 4.172], [-1.965, 3.931, 4.172], [-3.93, 3.931, 5.513], [-3.93, 7.862, 5.513], [0.0, 0.0, 5.513], [0.0, 3.931, 5.513], [-3.968, 5.919, 6.966], [-3.918, 9.827, 6.971], [0.02, 1.942, 6.957], [0.009, 5.893, 6.93], [-1.962, 5.937, 8.329], [1.968, 5.84, 8.361], [-5.875, 9.77, 8.404], [-5.916, 5.948, 8.46], [-1.991, 3.937, 9.588], [-1.951, 7.876, 9.74], [1.914, 3.851, 9.735], [-5.935, 7.907, 9.902], [-0.115, 3.989, 10.998], [-3.877, 3.951, 11.025], [-3.872, 7.748, 11.166], [3.767, 4.015, 11.205], [-3.422, 9.815, 12.47], [0.284, 5.897, 12.472], [-3.128, 5.765, 12.528], [-1.08, 2.127, 12.55], [-5.255, 6.41, 13.606], [3.218, 3.745, 13.886], [1.397, 1.957, 13.943], [0.989, 4.689, 14.794], [-1.247, 6.987, 14.85], [-4.033, 9.384, 14.893], [-3.597, 5.098, 14.979], [-0.817, 2.394, 15.0], [-5.957, 7.83, 15.445], [-2.588, 3.356, 16.201], [-0.335, 0.403, 16.228], [-5.486, 5.58, 16.263], [-0.908, 5.003, 16.325], [1.836, 2.656, 16.363], [-3.247, 7.673, 16.399], [1.776, 5.277, 17.373], [-0.632, 7.68, 17.389], [-3.426, 10.324, 17.445], [-5.072, 8.665, 17.791], [0.23, 3.548, 17.942], [-2.344, 6.107, 17.993], [0.474, 1.173, 18.359], [-4.738, 6.338, 18.427], [-2.109, 3.785, 18.552], [-0.19, 5.707, 19.336], [-2.765, 8.31, 19.253], [2.434, 3.144, 19.247], [2.156, 5.419, 19.894], [-0.482, 8.039, 19.917], [-3.095, 10.661, 19.859], [-0.096, 3.147, 20.293], [-2.745, 5.784, 20.324], [-5.346, 8.415, 20.189], [-2.665, 3.219, 21.283], [-5.308, 5.862, 21.254], [-0.031, 0.591, 21.245], [-0.98, 4.898, 21.636], [-3.629, 7.547, 21.606], [1.653, 2.268, 21.601], [1.355, 4.6, 22.21], [-1.289, 7.244, 22.212], [-3.912, 9.844, 22.191], [-0.626, 2.631, 23.081], [-3.259, 5.258, 23.088], [-5.87, 7.884, 23.073], [0.981, 6.866, 23.678], [-1.65, 9.49, 23.656], [3.599, 4.243, 23.653], [-0.693, 5.2, 24.006], [-3.325, 7.816, 24.008], [1.932, 2.567, 24.005], [1.854, 5.11, 25.034], [-0.782, 7.74, 25.02], [-3.39, 10.362, 25.02], [0.182, 3.442, 25.352], [-2.447, 6.071, 25.381], [-5.06, 8.69, 25.395], [-2.146, 3.75, 25.949], [-4.769, 6.36, 25.968], [0.482, 1.125, 25.956], [-0.182, 5.716, 26.821], [-2.815, 8.323, 26.831], [2.446, 3.069, 26.842], [2.138, 5.423, 27.425], [-0.474, 8.036, 27.395], [-3.089, 10.642, 27.419], [-0.105, 3.183, 27.757], [-2.715, 5.787, 27.794], [-5.365, 8.368, 27.806], [-2.705, 3.227, 28.778], [-5.288, 5.779, 28.804], [-0.049, 0.616, 28.764], [-0.994, 4.891, 29.153], [-3.617, 7.508, 29.135], [1.618, 2.293, 29.149]]}, "structure_relaxed_in_r2scan": {"lattice_angstrom": [[3.93, 3.931, 0.0], [-7.861, 7.861, 0.0], [4.077, -2.457, 45.612]], "species": ["Rh", "Rh", "Rh", "Rh", "Rh", "Rh", "P", "Si", "Si", "Rh", "Rh", "Rh", "P", "Rh", "Rh", "P", "P", "Rh", "Ga", "Ga", "Ga", "Ga", "As", "As", "As", "As", "Ga", "Ga", "Ga", "Ga", "P", "P", "P", "P", "Ga", "Ga", "Ga", "Ga", "As", "As", "As", "As", "Ga", "Ga", "Ga", "Ga", "P", "P", "P", "P", "Ga", "Ga", "Ga", "Ga", "As", "As", "As", "As", "Ga", "Ga", "Ga", "Ga", "P", "P", "P", "P", "Ga", "Ga", "Ga", "Ga", "As", "As", "As", "As", "Ga", "Ga", "Ga", "Ga", "P", "P", "P", "P", "Ga", "Ga", "Ga", "Ga", "As", "As", "As", "As", "Ga", "Rh", "Ga", "Ga", "Ga", "Ga", "Rh", "Rh", "Rh", "Si", "Si", "Si", "Rh", "Rh", "Rh", "Rh", "Rh", "Rh", "Si", "Si", "Si", "Rh", "Rh", "Rh", "Rh", "Rh", "Rh", "Si", "Si", "Si", "Rh", "Rh", "Rh", "Rh", "Rh", "Rh", "Si", "Si", "Si", "Rh", "Rh", "Rh", "Rh", "Rh", "Rh", "Si", "Si", "Si", "Rh", "Rh", "Rh", "Rh", "Rh", "Rh", "Si", "Si", "Si", "Rh", "Rh", "Rh", "Rh", "Rh", "Rh", "Si", "Si", "Si", "Rh", "Rh", "Rh", "Rh", "Rh", "Rh", "Si", "Si", "Si"], "cartesian_positions_angstrom": [[-0.166, 4.429, -15.838], [-5.405, 9.61, -15.658], [-2.733, 7.094, -15.749], [-4.662, 5.161, -15.12], [-7.281, 7.733, -14.791], [-2.209, 2.222, -14.815], [2.109, 3.921, -14.563], [-0.615, 6.541, -14.539], [-3.166, 9.306, -14.418], [0.322, 2.519, -13.85], [-2.162, 4.939, -13.819], [-4.67, 7.611, -13.644], [-4.182, 5.522, -12.997], [-1.887, 7.834, -12.977], [-5.007, 10.373, -12.952], [-6.526, 8.543, -12.759], [-1.641, 3.023, -12.787], [0.362, 5.915, -12.323], [0.983, 3.591, -11.559], [-3.662, 7.862, -11.257], [3.838, 3.904, -11.036], [-0.567, 7.825, -10.907], [-0.0, 5.663, -9.831], [0.006, 2.052, -9.773], [-3.909, 9.751, -9.688], [-3.954, 5.929, -9.711], [-1.979, 2.013, -8.351], [-1.972, 5.84, -8.327], [1.94, 1.943, -8.285], [-5.889, 5.896, -8.231], [-1.948, 7.822, -6.957], [-5.898, 7.864, -6.924], [1.969, 3.952, -6.979], [-1.972, 3.92, -6.944], [-3.93, 3.931, -5.61], [-3.93, 7.862, -5.61], [0.0, 0.0, -5.61], [0.0, 3.931, -5.61], [-3.93, 5.896, -4.171], [-3.93, 9.827, -4.171], [0.0, 1.965, -4.171], [0.0, 5.896, -4.171], [-1.965, 9.827, -2.731], [-5.896, 9.827, -2.731], [1.965, 5.896, -2.731], [-1.965, 5.896, -2.731], [-1.965, 7.862, -1.39], [-5.896, 7.862, -1.39], [1.965, 3.931, -1.39], [-1.965, 3.931, -1.39], [-3.93, 3.931, -0.048], [-3.93, 7.862, -0.048], [0.0, 0.0, -0.048], [0.0, 3.931, -0.048], [-3.93, 5.896, 1.39], [-3.93, 9.827, 1.39], [0.0, 1.965, 1.39], [0.0, 5.896, 1.39], [-1.965, 9.827, 2.83], [-5.896, 9.827, 2.83], [1.965, 5.896, 2.83], [-1.965, 5.896, 2.83], [-1.965, 7.862, 4.172], [-5.896, 7.862, 4.172], [1.965, 3.931, 4.172], [-1.965, 3.931, 4.172], [-3.93, 3.931, 5.513], [-3.93, 7.862, 5.513], [0.0, 0.0, 5.513], [0.0, 3.931, 5.513], [-3.959, 5.917, 6.961], [-3.905, 9.827, 6.954], [0.027, 1.943, 6.948], [0.016, 5.895, 6.927], [-1.956, 5.936, 8.331], [1.979, 5.841, 8.357], [-5.859, 9.77, 8.383], [-5.909, 5.946, 8.452], [-1.976, 3.932, 9.578], [-1.944, 7.876, 9.726], [1.939, 3.847, 9.703], [-5.915, 7.911, 9.863], [-0.08, 3.953, 10.963], [-3.868, 3.984, 11.01], [-3.858, 7.768, 11.144], [3.806, 3.985, 11.158], [-3.391, 9.827, 12.443], [0.417, 5.885, 12.376], [-3.095, 5.792, 12.503], [-1.024, 2.102, 12.489], [-5.233, 6.422, 13.556], [3.229, 3.754, 13.884], [1.409, 1.95, 13.932], [0.928, 4.688, 14.731], [-1.337, 7.034, 14.881], [-4.014, 9.409, 14.9], [-3.615, 5.074, 14.96], [-0.844, 2.391, 14.962], [-5.974, 7.831, 15.404], [-2.576, 3.374, 16.221], [-0.334, 0.429, 16.216], [-5.434, 5.649, 16.288], [-0.906, 5.02, 16.341], [1.821, 2.666, 16.357], [-3.281, 7.694, 16.435], [1.784, 5.28, 17.354], [-0.648, 7.709, 17.374], [-3.411, 10.358, 17.432], [-5.088, 8.693, 17.772], [0.223, 3.565, 17.948], [-2.343, 6.123, 18.002], [0.453, 1.182, 18.363], [-4.752, 6.343, 18.457], [-2.134, 3.786, 18.548], [-0.191, 5.713, 19.333], [-2.771, 8.318, 19.252], [2.427, 3.149, 19.234], [2.156, 5.424, 19.871], [-0.488, 8.049, 19.899], [-3.108, 10.66, 19.858], [-0.103, 3.146, 20.301], [-2.754, 5.791, 20.333], [-5.358, 8.421, 20.191], [-2.677, 3.222, 21.296], [-5.32, 5.865, 21.282], [-0.04, 0.587, 21.262], [-0.983, 4.904, 21.631], [-3.635, 7.56, 21.599], [1.648, 2.276, 21.599], [1.345, 4.601, 22.213], [-1.304, 7.24, 22.215], [-3.928, 9.844, 22.204], [-0.644, 2.627, 23.114], [-3.274, 5.25, 23.124], [-5.89, 7.878, 23.116], [0.973, 6.863, 23.69], [-1.658, 9.496, 23.684], [3.585, 4.244, 23.668], [-0.706, 5.199, 24.01], [-3.334, 7.819, 24.01], [1.914, 2.566, 24.013], [1.835, 5.104, 25.051], [-0.796, 7.73, 25.027], [-3.419, 10.354, 25.036], [0.17, 3.448, 25.398], [-2.454, 6.078, 25.436], [-5.063, 8.694, 25.447], [-2.151, 3.762, 25.955], [-4.774, 6.371, 25.972], [0.48, 1.132, 25.97], [-0.185, 5.728, 26.856], [-2.815, 8.325, 26.854], [2.44, 3.076, 26.871], [2.124, 5.431, 27.465], [-0.464, 8.049, 27.406], [-3.083, 10.647, 27.446], [-0.113, 3.194, 27.798], [-2.704, 5.804, 27.85], [-5.35, 8.394, 27.856], [-2.738, 3.227, 28.828], [-5.296, 5.76, 28.822], [-0.059, 0.609, 28.785], [-1.011, 4.881, 29.223], [-3.641, 7.49, 29.203], [1.617, 2.295, 29.204]]}}, {"contact_face": "(100)", "contact_strains_percent": [6.8, 0.2], "area_angstrom2": 61.8, "formula": "As20Ga37P20Rh50Si24", "electron_barrier_eV": 1.07, "hole_barrier_eV": 0.74, "interface_energy_J_per_m2": 0.78, "rough_electron_barriers_at_the_semiconductors_upper_and_lower_faces_from_the_field_in_its_middle_eV": [1.28, 0.86], "k_mesh": [4, 4, 1], "largest_force_eV_per_angstrom": 0.095, "relaxation_settled": true, "thickest_mixed_layer_angstrom": 0.6, "contact_atoms": 74, "contact_atoms_over_3.6_angstrom_from_the_semiconductors": 47, "structure_from_the_learned_potential": {"lattice_angstrom": [[7.861, 0.0, 0.0], [0.0, 7.861, 0.0], [3.418, 0.004, 42.724]], "species": ["Rh", "Rh", "Rh", "Rh", "Rh", "Rh", "Si", "Si", "Si", "Si", "Rh", "Rh", "Rh", "Rh", "Rh", "Rh", "P", "P", "P", "P", "Ga", "Ga", "Ga", "Ga", "As", "As", "As", "As", "Ga", "Ga", "Ga", "Ga", "P", "P", "P", "P", "Ga", "Ga", "Ga", "Ga", "As", "As", "As", "As", "Ga", "Ga", "Ga", "Ga", "P", "P", "P", "P", "Ga", "Ga", "Ga", "Ga", "As", "As", "As", "As", "Ga", "Ga", "Ga", "Ga", "P", "P", "P", "P", "Ga", "Ga", "Ga", "Ga", "As", "As", "As", "As", "Ga", "Ga", "Ga", "Ga", "P", "P", "P", "P", "Ga", "Ga", "Ga", "Ga", "As", "As", "As", "As", "Rh", "Rh", "Ga", "Rh", "Rh", "Si", "Si", "Rh", "Rh", "Si", "Si", "Rh", "Rh", "Rh", "Rh", "Rh", "Rh", "Si", "Si", "Si", "Si", "Rh", "Rh", "Rh", "Rh", "Rh", "Rh", "Rh", "Rh", "Si", "Si", "Si", "Si", "Rh", "Rh", "Rh", "Rh", "Rh", "Rh", "Rh", "Rh", "Si", "Si", "Si", "Si", "Rh", "Rh", "Rh", "Rh", "Rh", "Rh", "Rh", "Rh", "Si", "Si", "Si", "Si", "Rh", "Rh"], "cartesian_positions_angstrom": [[4.307, 5.895, -16.473], [4.355, 1.964, -16.422], [1.331, 3.909, -16.167], [1.332, 0.013, -16.168], [6.146, 7.838, -15.625], [6.145, 3.953, -15.622], [3.682, 3.942, -15.256], [3.684, 7.844, -15.254], [7.811, 1.96, -15.049], [7.641, 5.892, -14.962], [2.397, 1.961, -14.368], [2.312, 5.892, -14.343], [5.344, 5.901, -13.887], [5.813, 1.965, -13.791], [0.209, 3.897, -13.608], [0.207, 0.022, -13.609], [2.419, 3.926, -13.023], [2.417, 7.86, -13.023], [5.841, 3.994, -12.717], [5.84, 7.802, -12.708], [3.967, 3.937, -11.212], [3.963, 7.85, -11.211], [7.795, 3.943, -11.169], [7.791, 7.841, -11.167], [3.922, 1.964, -9.775], [3.92, 5.893, -9.756], [0.002, 1.962, -9.761], [0.02, 5.892, -9.73], [5.886, 1.965, -8.315], [1.97, 1.965, -8.312], [5.889, 5.896, -8.305], [1.982, 5.895, -8.284], [5.894, 0.002, -6.965], [5.894, 3.926, -6.965], [1.967, 7.867, -6.957], [1.967, 3.922, -6.957], [0.0, 0.0, -5.61], [7.861, 3.931, -5.61], [3.93, 7.862, -5.61], [3.93, 3.931, -5.61], [0.0, 1.965, -4.171], [0.0, 5.896, -4.171], [3.93, 1.965, -4.171], [3.93, 5.896, -4.171], [5.896, 1.965, -2.731], [5.896, 5.896, -2.731], [1.965, 1.965, -2.731], [1.965, 5.896, -2.731], [5.896, 0.0, -1.39], [5.896, 3.931, -1.39], [1.965, 7.862, -1.39], [1.965, 3.931, -1.39], [0.0, 0.0, -0.048], [7.861, 3.931, -0.048], [3.93, 7.862, -0.048], [3.93, 3.931, -0.048], [0.0, 1.965, 1.39], [0.0, 5.896, 1.39], [3.93, 1.965, 1.39], [3.93, 5.896, 1.39], [5.896, 1.965, 2.83], [5.896, 5.896, 2.83], [1.965, 1.965, 2.83], [1.965, 5.896, 2.83], [5.896, 0.0, 4.172], [5.896, 3.931, 4.172], [1.965, 7.862, 4.172], [1.965, 3.931, 4.172], [0.0, 0.0, 5.513], [7.861, 3.931, 5.513], [3.93, 7.862, 5.513], [3.93, 3.931, 5.513], [-0.048, 1.963, 6.936], [-0.047, 5.897, 6.936], [3.975, 1.966, 6.966], [3.976, 5.894, 6.966], [1.945, 5.898, 8.289], [1.944, 1.966, 8.288], [5.92, 5.887, 8.498], [5.919, 1.975, 8.498], [1.879, 3.931, 9.587], [1.973, 7.862, 9.586], [6.032, 7.861, 9.885], [5.97, 3.93, 9.9], [3.806, 3.927, 10.901], [3.915, 7.86, 10.965], [0.34, 7.86, 11.334], [0.255, 3.929, 11.382], [3.064, 5.938, 12.299], [3.066, 1.918, 12.304], [6.261, 6.004, 12.569], [6.261, 1.862, 12.57], [0.741, 5.91, 13.034], [0.742, 1.95, 13.035], [4.17, 3.936, 13.628], [6.686, 3.934, 14.026], [6.783, 0.003, 14.181], [1.449, 0.002, 14.422], [1.311, 3.933, 14.477], [2.921, 2.02, 14.816], [2.919, 5.856, 14.816], [5.558, 1.923, 15.06], [5.558, 5.945, 15.061], [0.038, 5.848, 15.772], [0.037, 2.017, 15.772], [4.629, 0.004, 15.998], [4.737, 3.934, 16.058], [1.827, 0.003, 16.731], [1.856, 3.933, 16.779], [7.174, 0.002, 17.037], [7.174, 3.933, 17.088], [3.211, 5.903, 17.329], [3.212, 1.962, 17.33], [5.768, 5.922, 17.648], [5.768, 1.945, 17.647], [0.81, 5.9, 18.414], [0.81, 1.967, 18.414], [3.895, 0.001, 18.616], [3.923, 3.934, 18.628], [6.873, 0.001, 19.402], [6.855, 3.933, 19.414], [1.549, 0.003, 19.652], [1.56, 3.934, 19.639], [5.464, 5.899, 20.021], [5.465, 1.965, 20.02], [2.911, 5.898, 20.288], [2.913, 1.968, 20.284], [0.037, 5.898, 21.042], [0.032, 1.967, 21.04], [4.722, 0.002, 21.207], [4.716, 3.931, 21.218], [1.818, 0.005, 22.04], [1.818, 3.929, 22.036], [7.11, 0.003, 22.222], [7.113, 3.93, 22.227], [3.186, 5.896, 22.641], [3.194, 1.967, 22.637], [5.753, 5.897, 22.837], [5.747, 1.967, 22.845], [0.764, 5.897, 23.681], [0.747, 1.969, 23.678], [3.99, -0.005, 23.831], [3.989, 3.937, 23.835], [6.797, 0.005, 24.59], [6.795, 3.929, 24.593], [1.555, 0.003, 24.776], [1.556, 3.933, 24.778], [5.436, 5.898, 25.2], [5.47, 1.966, 25.222], [2.963, 5.899, 25.447], [2.934, 1.967, 25.413]]}, "structure_relaxed_in_r2scan": {"lattice_angstrom": [[7.861, 0.0, 0.0], [0.0, 7.861, 0.0], [3.526, 0.0, 42.68]], "species": ["Rh", "Rh", "Rh", "Rh", "Rh", "Rh", "Si", "Si", "Si", "Si", "Rh", "Rh", "Rh", "Rh", "Rh", "Rh", "P", "P", "P", "P", "Ga", "Ga", "Ga", "Ga", "As", "As", "As", "As", "Ga", "Ga", "Ga", "Ga", "P", "P", "P", "P", "Ga", "Ga", "Ga", "Ga", "As", "As", "As", "As", "Ga", "Ga", "Ga", "Ga", "P", "P", "P", "P", "Ga", "Ga", "Ga", "Ga", "As", "As", "As", "As", "Ga", "Ga", "Ga", "Ga", "P", "P", "P", "P", "Ga", "Ga", "Ga", "Ga", "As", "As", "As", "As", "Ga", "Ga", "Ga", "Ga", "P", "P", "P", "P", "Ga", "Ga", "Ga", "Ga", "As", "As", "As", "As", "Rh", "Rh", "Ga", "Rh", "Rh", "Si", "Si", "Rh", "Rh", "Si", "Si", "Rh", "Rh", "Rh", "Rh", "Rh", "Rh", "Si", "Si", "Si", "Si", "Rh", "Rh", "Rh", "Rh", "Rh", "Rh", "Rh", "Rh", "Si", "Si", "Si", "Si", "Rh", "Rh", "Rh", "Rh", "Rh", "Rh", "Rh", "Rh", "Si", "Si", "Si", "Si", "Rh", "Rh", "Rh", "Rh", "Rh", "Rh", "Rh", "Rh", "Si", "Si", "Si", "Si", "Rh", "Rh"], "cartesian_positions_angstrom": [[4.276, 5.897, -16.426], [4.27, 1.966, -16.431], [1.249, 3.935, -16.144], [1.25, -0.005, -16.143], [6.08, 7.864, -15.603], [6.08, 3.931, -15.604], [3.598, 3.928, -15.314], [3.598, 7.864, -15.312], [7.595, 1.965, -14.962], [7.62, 5.896, -14.985], [2.29, 1.965, -14.377], [2.306, 5.895, -14.376], [5.514, 5.9, -13.752], [5.433, 1.969, -13.773], [0.164, 3.94, -13.594], [0.165, -0.011, -13.595], [2.38, 3.926, -13.04], [2.381, 7.865, -13.039], [5.812, 3.919, -12.697], [5.813, 7.88, -12.699], [3.925, 3.93, -11.225], [3.925, 7.862, -11.226], [7.818, 3.933, -11.158], [7.82, 7.86, -11.159], [3.918, 1.965, -9.768], [3.912, 5.896, -9.767], [0.021, 1.966, -9.741], [0.02, 5.897, -9.738], [5.882, 1.965, -8.309], [1.989, 1.966, -8.286], [5.879, 5.896, -8.312], [1.985, 5.896, -8.287], [5.894, -0.001, -6.965], [5.894, 3.932, -6.965], [1.966, 7.862, -6.952], [1.966, 3.931, -6.952], [0.0, 0.0, -5.61], [7.861, 3.931, -5.61], [3.93, 7.862, -5.61], [3.93, 3.931, -5.61], [0.0, 1.965, -4.171], [0.0, 5.896, -4.171], [3.93, 1.965, -4.171], [3.93, 5.896, -4.171], [5.896, 1.965, -2.731], [5.896, 5.896, -2.731], [1.965, 1.965, -2.731], [1.965, 5.896, -2.731], [5.896, 0.0, -1.39], [5.896, 3.931, -1.39], [1.965, 7.862, -1.39], [1.965, 3.931, -1.39], [0.0, 0.0, -0.048], [7.861, 3.931, -0.048], [3.93, 7.862, -0.048], [3.93, 3.931, -0.048], [0.0, 1.965, 1.39], [0.0, 5.896, 1.39], [3.93, 1.965, 1.39], [3.93, 5.896, 1.39], [5.896, 1.965, 2.83], [5.896, 5.896, 2.83], [1.965, 1.965, 2.83], [1.965, 5.896, 2.83], [5.896, 0.0, 4.172], [5.896, 3.931, 4.172], [1.965, 7.862, 4.172], [1.965, 3.931, 4.172], [0.0, 0.0, 5.513], [7.861, 3.931, 5.513], [3.93, 7.862, 5.513], [3.93, 3.931, 5.513], [-0.052, 1.967, 6.941], [-0.052, 5.895, 6.941], [3.978, 1.967, 6.967], [3.978, 5.895, 6.967], [1.946, 5.893, 8.294], [1.946, 1.969, 8.294], [5.913, 5.89, 8.512], [5.913, 1.972, 8.512], [1.882, 3.931, 9.6], [1.944, 7.862, 9.588], [6.01, 7.862, 9.903], [5.964, 3.931, 9.919], [3.802, 3.931, 10.932], [3.881, 7.862, 10.936], [0.335, 7.862, 11.362], [0.257, 3.931, 11.378], [3.078, 5.968, 12.33], [3.078, 1.894, 12.33], [6.281, 5.973, 12.579], [6.281, 1.889, 12.579], [0.757, 5.89, 13.043], [0.757, 1.972, 13.043], [4.12, 3.931, 13.68], [6.655, 3.931, 14.074], [6.764, 0.001, 14.153], [1.381, 0.001, 14.502], [1.301, 3.931, 14.545], [2.894, 2.0, 14.84], [2.894, 5.863, 14.84], [5.593, 1.923, 15.154], [5.593, 5.94, 15.154], [0.049, 5.851, 15.763], [0.049, 2.012, 15.762], [4.669, 0.001, 16.04], [4.717, 3.932, 16.078], [1.847, 0.001, 16.787], [1.865, 3.932, 16.834], [7.199, 0.001, 17.073], [7.2, 3.931, 17.12], [3.227, 5.902, 17.344], [3.227, 1.961, 17.344], [5.81, 5.906, 17.672], [5.809, 1.957, 17.672], [0.792, 5.904, 18.418], [0.792, 1.959, 18.418], [3.93, 0.001, 18.631], [3.949, 3.931, 18.648], [6.876, 0.001, 19.451], [6.874, 3.931, 19.466], [1.57, 0.001, 19.654], [1.577, 3.931, 19.639], [5.483, 5.898, 20.058], [5.481, 1.965, 20.058], [2.909, 5.897, 20.283], [2.909, 1.966, 20.285], [0.083, 5.901, 21.042], [0.083, 1.963, 21.043], [4.711, -0.0, 21.217], [4.704, 3.933, 21.226], [1.87, -0.0, 22.055], [1.87, 3.933, 22.048], [7.137, 0.001, 22.218], [7.146, 3.932, 22.222], [3.208, 5.897, 22.651], [3.204, 1.967, 22.653], [5.779, 5.895, 22.823], [5.777, 1.968, 22.821], [0.762, 5.896, 23.655], [0.767, 1.967, 23.657], [4.041, 0.002, 23.84], [4.04, 3.931, 23.843], [6.828, 0.002, 24.592], [6.828, 3.93, 24.595], [1.596, 0.001, 24.75], [1.598, 3.932, 24.748], [5.461, 5.897, 25.211], [5.456, 1.966, 25.21], [2.945, 5.898, 25.396], [2.951, 1.966, 25.406]]}}, {"contact_face": "(001)", "contact_strains_percent": [6.3, 1.9], "area_angstrom2": 92.7, "formula": "As24Ga53P30Rh65Si31", "electron_barrier_eV": 1.12, "hole_barrier_eV": 0.69, "interface_energy_J_per_m2": 1.05, "rough_electron_barriers_at_the_semiconductors_upper_and_lower_faces_from_the_field_in_its_middle_eV": [1.05, 1.19], "depth_of_the_deepest_atom_whose_bonding_differs_from_the_bulks_angstrom": 4.0, "k_mesh": [6, 2, 1], "largest_force_eV_per_angstrom": 0.099, "relaxation_settled": true, "thickest_mixed_layer_angstrom": 1.1, "contact_atoms": 96, "contact_atoms_over_3.6_angstrom_from_the_semiconductors": 61, "structure_from_the_learned_potential": {"lattice_angstrom": [[3.93, 3.931, 0.0], [-11.791, 11.792, 0.0], [-0.816, 0.792, 38.686]], "species": ["Rh", "Rh", "Rh", "Rh", "Si", "Si", "Si", "Si", "Rh", "Rh", "Rh", "Rh", "Rh", "Rh", "Rh", "Si", "Si", "Si", "Si", "Rh", "Rh", "Rh", "Rh", "Rh", "Ga", "P", "P", "P", "Rh", "P", "P", "Ga", "P", "Ga", "Ga", "Ga", "Ga", "Ga", "As", "As", "As", "As", "As", "As", "Ga", "Ga", "Ga", "Ga", "Ga", "Ga", "P", "P", "P", "P", "P", "P", "Ga", "Ga", "Ga", "Ga", "Ga", "Ga", "As", "As", "As", "As", "As", "As", "Ga", "Ga", "Ga", "Ga", "Ga", "Ga", "P", "P", "P", "P", "P", "P", "Ga", "Ga", "Ga", "Ga", "Ga", "Ga", "As", "As", "As", "As", "As", "As", "Ga", "Ga", "Ga", "Ga", "Ga", "Ga", "P", "P", "P", "P", "P", "P", "Ga", "Ga", "Ga", "Ga", "Ga", "Ga", "As", "As", "As", "As", "As", "As", "Ga", "Ga", "Ga", "Ga", "Ga", "Ga", "P", "P", "Ga", "P", "P", "P", "Ga", "P", "Ga", "Rh", "Rh", "Rh", "Rh", "Ga", "Si", "Rh", "Rh", "Si", "Si", "Rh", "Rh", "Rh", "Rh", "Rh", "Rh", "Si", "Si", "Si", "Si", "Rh", "Rh", "Rh", "Rh", "Rh", "Rh", "Rh", "Rh", "Si", "Si", "Si", "Si", "Rh", "Rh", "Rh", "Rh", "Rh", "Rh", "Rh", "Rh", "Si", "Si", "Si", "Si", "Rh", "Rh", "Rh", "Rh", "Rh", "Rh", "Rh", "Rh", "Si", "Si", "Si", "Si", "Rh", "Rh", "Rh", "Rh", "Rh", "Rh", "Rh", "Rh", "Si", "Si", "Si", "Si", "Rh", "Rh", "Rh", "Rh"], "cartesian_positions_angstrom": [[-0.756, 0.968, -16.657], [-9.661, 9.824, -16.693], [-3.702, 3.901, -16.528], [-2.873, 10.651, -16.522], [-2.324, 8.209, -15.976], [-8.117, 14.233, -16.077], [-5.242, 11.212, -15.966], [0.676, 5.448, -15.906], [-0.946, 3.782, -15.757], [-6.973, 9.568, -15.798], [-9.762, 12.575, -15.841], [-3.999, 6.635, -15.63], [1.748, 3.435, -14.717], [-7.095, 12.243, -14.715], [-1.228, 6.482, -14.578], [0.083, 1.794, -14.66], [-6.052, 7.573, -14.564], [-2.857, 4.712, -14.532], [-8.891, 10.593, -14.623], [-4.525, 9.332, -14.454], [-1.797, 9.227, -13.962], [-7.28, 15.11, -13.966], [-2.13, 2.169, -13.876], [-8.278, 8.364, -13.715], [-8.977, 13.448, -13.372], [-6.228, 9.299, -12.791], [-6.314, 11.525, -12.683], [-1.497, 7.478, -12.562], [-3.205, 6.02, -12.554], [1.822, 4.239, -12.548], [-2.051, 3.869, -12.316], [-3.778, 8.51, -12.188], [-9.871, 11.759, -12.151], [-7.892, 8.021, -11.269], [3.746, 4.004, -11.139], [-0.034, 3.978, -11.133], [-7.882, 11.747, -10.911], [0.066, 7.786, -10.833], [-3.872, 9.828, -10.034], [-3.872, 6.094, -9.942], [-0.049, 2.007, -9.686], [-7.896, 13.814, -9.68], [-7.883, 9.77, -9.597], [-0.008, 5.799, -9.547], [-5.861, 5.92, -8.49], [-5.788, 9.777, -8.38], [-2.055, 5.917, -8.299], [1.929, 1.958, -8.275], [-1.958, 1.972, -8.198], [-5.943, 13.753, -8.22], [-5.886, 11.74, -6.974], [-9.832, 11.796, -6.926], [-1.972, 7.916, -7.006], [-5.87, 7.832, -7.011], [1.971, 3.911, -6.918], [-1.986, 3.96, -6.924], [-7.861, 7.862, -5.61], [-7.861, 11.792, -5.61], [-3.93, 3.931, -5.61], [-3.93, 7.862, -5.61], [0.0, 0.0, -5.61], [0.0, 3.931, -5.61], [-7.861, 9.827, -4.171], [-7.861, 13.758, -4.171], [-3.93, 5.896, -4.171], [-3.93, 9.827, -4.171], [0.0, 1.965, -4.171], [0.0, 5.896, -4.171], [-5.896, 13.758, -2.731], [-9.826, 13.758, -2.731], [-1.965, 9.827, -2.731], [-5.896, 9.827, -2.731], [1.965, 5.896, -2.731], [-1.965, 5.896, -2.731], [-5.896, 11.792, -1.39], [-9.826, 11.792, -1.39], [-1.965, 7.862, -1.39], [-5.896, 7.862, -1.39], [1.965, 3.931, -1.39], [-1.965, 3.931, -1.39], [-7.861, 7.862, -0.048], [-7.861, 11.792, -0.048], [-3.93, 3.931, -0.048], [-3.93, 7.862, -0.048], [0.0, 0.0, -0.048], [0.0, 3.931, -0.048], [-7.861, 9.827, 1.39], [-7.861, 13.758, 1.39], [-3.93, 5.896, 1.39], [-3.93, 9.827, 1.39], [0.0, 1.965, 1.39], [0.0, 5.896, 1.39], [-5.896, 13.758, 2.83], [-9.826, 13.758, 2.83], [-1.965, 9.827, 2.83], [-5.896, 9.827, 2.83], [1.965, 5.896, 2.83], [-1.965, 5.896, 2.83], [-5.896, 11.792, 4.172], [-9.826, 11.792, 4.172], [-1.965, 7.862, 4.172], [-5.896, 7.862, 4.172], [1.965, 3.931, 4.172], [-1.965, 3.931, 4.172], [-7.861, 7.862, 5.513], [-7.861, 11.792, 5.513], [-3.93, 3.931, 5.513], [-3.93, 7.862, 5.513], [0.0, 0.0, 5.513], [0.0, 3.931, 5.513], [-7.846, 9.814, 6.956], [-7.929, 13.772, 6.92], [-3.96, 5.901, 7.012], [-3.882, 9.84, 6.959], [0.032, 1.93, 6.984], [-0.003, 5.899, 6.944], [-1.962, 1.954, 8.358], [-5.835, 9.762, 8.399], [-9.9, 9.841, 8.29], [-1.954, 5.891, 8.38], [-9.799, 13.61, 8.466], [-1.982, 10.002, 8.521], [1.898, 3.858, 9.648], [-6.15, 11.779, 9.529], [-2.401, 8.069, 9.912], [-5.824, 7.982, 9.994], [-9.483, 11.6, 9.971], [-1.766, 3.482, 10.189], [-8.559, 8.972, 10.78], [0.145, 7.329, 10.951], [-0.237, 0.448, 10.934], [-1.561, 5.836, 10.753], [-7.585, 11.248, 11.261], [1.698, 1.943, 11.221], [-4.165, 8.23, 11.58], [0.859, 4.318, 11.91], [-4.491, 10.429, 12.321], [-1.089, 2.47, 12.208], [-3.908, 5.193, 12.335], [-7.818, 13.427, 12.156], [-1.919, 7.577, 12.413], [-10.137, 11.127, 12.175], [-6.832, 8.21, 12.204], [-5.738, 12.334, 13.144], [2.968, 3.507, 13.304], [0.139, 6.374, 13.108], [-2.646, 9.499, 13.574], [-2.159, 4.176, 13.689], [0.733, 1.33, 13.437], [-7.953, 10.073, 13.495], [-4.899, 7.198, 13.581], [-5.503, 9.616, 14.237], [-8.47, 12.452, 14.123], [-2.583, 6.612, 14.353], [0.297, 3.816, 14.257], [-1.612, 1.827, 14.912], [-4.417, 4.544, 15.063], [-7.587, 7.78, 14.952], [-10.465, 10.548, 14.89], [-0.093, 6.141, 15.653], [-3.137, 9.058, 15.802], [-6.03, 12.09, 15.583], [2.824, 3.227, 15.64], [-1.756, 4.491, 15.979], [-4.854, 7.378, 15.9], [-7.696, 10.423, 15.826], [1.165, 1.542, 15.717], [0.946, 4.268, 16.893], [-2.104, 7.176, 16.994], [-5.009, 10.142, 16.922], [-7.967, 13.078, 16.847], [-0.707, 2.538, 17.017], [-3.773, 5.502, 17.125], [-6.721, 8.477, 17.082], [-9.647, 11.404, 16.974], [-3.312, 3.07, 17.752], [-6.225, 5.958, 17.816], [-9.159, 8.935, 17.685], [-0.263, 0.102, 17.658], [-1.263, 5.021, 18.612], [-4.291, 7.957, 18.612], [-7.184, 10.9, 18.532], [1.646, 2.06, 18.466], [1.159, 4.572, 19.204], [-1.755, 7.495, 19.282], [-4.74, 10.392, 19.258], [-7.636, 13.372, 19.153], [-1.082, 2.287, 19.318], [-4.002, 5.242, 19.453], [-7.006, 8.149, 19.412], [-9.906, 11.121, 19.308], [0.161, 6.482, 20.474], [-2.782, 9.416, 20.462], [-5.733, 12.336, 20.425], [3.105, 3.528, 20.321], [-2.079, 4.192, 20.647], [-5.055, 7.156, 20.707], [-8.012, 10.099, 20.575], [0.857, 1.262, 20.523], [0.378, 3.732, 21.262], [-2.597, 6.747, 21.37], [-5.563, 9.571, 21.342], [-8.452, 12.575, 21.223]]}, "structure_relaxed_in_r2scan": {"lattice_angstrom": [[3.93, 3.931, 0.0], [-11.791, 11.792, 0.0], [-0.841, 0.785, 38.68]], "species": ["Rh", "Rh", "Rh", "Rh", "Si", "Si", "Si", "Si", "Rh", "Rh", "Rh", "Rh", "Rh", "Rh", "Rh", "Si", "Si", "Si", "Si", "Rh", "Rh", "Rh", "Rh", "Rh", "Ga", "P", "P", "P", "Rh", "P", "P", "Ga", "P", "Ga", "Ga", "Ga", "Ga", "Ga", "As", "As", "As", "As", "As", "As", "Ga", "Ga", "Ga", "Ga", "Ga", "Ga", "P", "P", "P", "P", "P", "P", "Ga", "Ga", "Ga", "Ga", "Ga", "Ga", "As", "As", "As", "As", "As", "As", "Ga", "Ga", "Ga", "Ga", "Ga", "Ga", "P", "P", "P", "P", "P", "P", "Ga", "Ga", "Ga", "Ga", "Ga", "Ga", "As", "As", "As", "As", "As", "As", "Ga", "Ga", "Ga", "Ga", "Ga", "Ga", "P", "P", "P", "P", "P", "P", "Ga", "Ga", "Ga", "Ga", "Ga", "Ga", "As", "As", "As", "As", "As", "As", "Ga", "Ga", "Ga", "Ga", "Ga", "Ga", "P", "P", "Ga", "P", "P", "P", "Ga", "P", "Ga", "Rh", "Rh", "Rh", "Rh", "Ga", "Si", "Rh", "Rh", "Si", "Si", "Rh", "Rh", "Rh", "Rh", "Rh", "Rh", "Si", "Si", "Si", "Si", "Rh", "Rh", "Rh", "Rh", "Rh", "Rh", "Rh", "Rh", "Si", "Si", "Si", "Si", "Rh", "Rh", "Rh", "Rh", "Rh", "Rh", "Rh", "Rh", "Si", "Si", "Si", "Si", "Rh", "Rh", "Rh", "Rh", "Rh", "Rh", "Rh", "Rh", "Si", "Si", "Si", "Si", "Rh", "Rh", "Rh", "Rh", "Rh", "Rh", "Rh", "Rh", "Si", "Si", "Si", "Si", "Rh", "Rh", "Rh", "Rh"], "cartesian_positions_angstrom": [[-0.738, 0.96, -16.656], [-9.663, 9.844, -16.661], [-3.687, 3.87, -16.504], [-2.869, 10.621, -16.479], [-2.309, 8.18, -15.966], [-8.109, 14.255, -16.085], [-5.243, 11.191, -15.972], [0.684, 5.437, -15.915], [-0.934, 3.76, -15.77], [-6.972, 9.532, -15.774], [-9.736, 12.602, -15.863], [-3.996, 6.612, -15.642], [1.758, 3.431, -14.722], [-7.112, 12.216, -14.721], [-1.236, 6.47, -14.574], [0.076, 1.784, -14.651], [-6.008, 7.536, -14.543], [-2.846, 4.703, -14.514], [-8.871, 10.578, -14.598], [-4.528, 9.325, -14.45], [-1.802, 9.191, -13.932], [-7.207, 15.111, -14.016], [-2.132, 2.172, -13.876], [-8.276, 8.352, -13.719], [-8.954, 13.491, -13.363], [-6.248, 9.315, -12.784], [-6.346, 11.534, -12.676], [-1.422, 7.44, -12.553], [-3.195, 6.093, -12.567], [1.816, 4.253, -12.534], [-2.074, 3.889, -12.302], [-3.758, 8.54, -12.177], [-9.909, 11.848, -12.127], [-7.943, 8.037, -11.265], [3.712, 4.018, -11.109], [-0.043, 3.975, -11.144], [-7.92, 11.748, -10.903], [0.1, 7.721, -10.798], [-3.886, 9.852, -10.024], [-3.874, 6.051, -9.982], [-0.058, 2.021, -9.659], [-7.896, 13.815, -9.678], [-7.882, 9.777, -9.593], [-0.015, 5.753, -9.504], [-5.862, 5.94, -8.491], [-5.792, 9.787, -8.362], [-2.079, 5.926, -8.3], [1.93, 1.963, -8.264], [-1.958, 1.977, -8.17], [-5.946, 13.754, -8.218], [-5.89, 11.748, -6.964], [-9.832, 11.797, -6.923], [-1.969, 7.926, -7.007], [-5.87, 7.838, -7.002], [1.973, 3.913, -6.908], [-1.992, 3.971, -6.916], [-7.861, 7.862, -5.61], [-7.861, 11.792, -5.61], [-3.93, 3.931, -5.61], [-3.93, 7.862, -5.61], [0.0, 0.0, -5.61], [0.0, 3.931, -5.61], [-7.861, 9.827, -4.171], [-7.861, 13.758, -4.171], [-3.93, 5.896, -4.171], [-3.93, 9.827, -4.171], [0.0, 1.965, -4.171], [0.0, 5.896, -4.171], [-5.896, 13.758, -2.731], [-9.826, 13.758, -2.731], [-1.965, 9.827, -2.731], [-5.896, 9.827, -2.731], [1.965, 5.896, -2.731], [-1.965, 5.896, -2.731], [-5.896, 11.792, -1.39], [-9.826, 11.792, -1.39], [-1.965, 7.862, -1.39], [-5.896, 7.862, -1.39], [1.965, 3.931, -1.39], [-1.965, 3.931, -1.39], [-7.861, 7.862, -0.048], [-7.861, 11.792, -0.048], [-3.93, 3.931, -0.048], [-3.93, 7.862, -0.048], [0.0, 0.0, -0.048], [0.0, 3.931, -0.048], [-7.861, 9.827, 1.39], [-7.861, 13.758, 1.39], [-3.93, 5.896, 1.39], [-3.93, 9.827, 1.39], [0.0, 1.965, 1.39], [0.0, 5.896, 1.39], [-5.896, 13.758, 2.83], [-9.826, 13.758, 2.83], [-1.965, 9.827, 2.83], [-5.896, 9.827, 2.83], [1.965, 5.896, 2.83], [-1.965, 5.896, 2.83], [-5.896, 11.792, 4.172], [-9.826, 11.792, 4.172], [-1.965, 7.862, 4.172], [-5.896, 7.862, 4.172], [1.965, 3.931, 4.172], [-1.965, 3.931, 4.172], [-7.861, 7.862, 5.513], [-7.861, 11.792, 5.513], [-3.93, 3.931, 5.513], [-3.93, 7.862, 5.513], [0.0, 0.0, 5.513], [0.0, 3.931, 5.513], [-7.85, 9.818, 6.952], [-7.933, 13.776, 6.916], [-3.953, 5.904, 7.014], [-3.882, 9.843, 6.947], [0.021, 1.928, 6.988], [-0.003, 5.899, 6.947], [-1.972, 1.955, 8.37], [-5.834, 9.763, 8.394], [-9.902, 9.88, 8.284], [-1.944, 5.854, 8.386], [-9.81, 13.607, 8.469], [-1.981, 9.997, 8.529], [1.914, 3.851, 9.639], [-6.125, 11.802, 9.493], [-2.425, 8.037, 9.877], [-5.808, 8.001, 9.996], [-9.445, 11.61, 9.943], [-1.76, 3.46, 10.212], [-8.55, 8.956, 10.791], [0.129, 7.317, 10.932], [-0.209, 0.447, 10.92], [-1.61, 5.824, 10.76], [-7.548, 11.24, 11.227], [1.759, 1.926, 11.254], [-4.148, 8.221, 11.595], [0.865, 4.328, 11.874], [-4.486, 10.4, 12.346], [-1.062, 2.448, 12.226], [-3.921, 5.191, 12.344], [-7.786, 13.401, 12.161], [-1.894, 7.594, 12.408], [-10.108, 11.105, 12.168], [-6.848, 8.178, 12.229], [-5.77, 12.31, 13.168], [2.993, 3.527, 13.284], [0.152, 6.39, 13.095], [-2.666, 9.481, 13.613], [-2.167, 4.179, 13.681], [0.767, 1.329, 13.449], [-7.972, 10.069, 13.49], [-4.919, 7.196, 13.592], [-5.514, 9.599, 14.238], [-8.527, 12.478, 14.118], [-2.617, 6.635, 14.336], [0.308, 3.822, 14.222], [-1.621, 1.82, 14.926], [-4.427, 4.531, 15.083], [-7.615, 7.781, 14.968], [-10.484, 10.54, 14.917], [-0.078, 6.133, 15.616], [-3.146, 9.022, 15.832], [-6.035, 12.097, 15.587], [2.815, 3.242, 15.621], [-1.74, 4.5, 15.956], [-4.868, 7.363, 15.916], [-7.688, 10.449, 15.81], [1.154, 1.578, 15.733], [0.938, 4.267, 16.892], [-2.091, 7.155, 16.998], [-4.998, 10.133, 16.927], [-7.978, 13.079, 16.851], [-0.72, 2.552, 17.012], [-3.76, 5.487, 17.119], [-6.719, 8.491, 17.078], [-9.646, 11.409, 16.965], [-3.286, 3.081, 17.708], [-6.206, 5.968, 17.813], [-9.112, 8.957, 17.635], [-0.246, 0.116, 17.628], [-1.247, 5.024, 18.631], [-4.272, 7.963, 18.62], [-7.153, 10.94, 18.56], [1.66, 2.082, 18.502], [1.166, 4.55, 19.202], [-1.768, 7.492, 19.289], [-4.739, 10.399, 19.268], [-7.636, 13.363, 19.158], [-1.092, 2.262, 19.305], [-4.024, 5.229, 19.445], [-7.006, 8.143, 19.404], [-9.911, 11.11, 19.292], [0.164, 6.478, 20.448], [-2.778, 9.412, 20.474], [-5.721, 12.37, 20.428], [3.114, 3.495, 20.312], [-2.105, 4.195, 20.639], [-5.058, 7.151, 20.708], [-7.997, 10.095, 20.574], [0.846, 1.234, 20.524], [0.345, 3.721, 21.227], [-2.612, 6.712, 21.342], [-5.586, 9.566, 21.318], [-8.444, 12.52, 21.216]]}}], "notes_on_the_results": {"notes": ["in cell 3 the two interfaces together are rich in the semiconductor's anions, as the search could choose among a face's endings and add atoms; a real contact with fewer to draw on could have another barrier", "in 1 of its 4 cells the two crystals have mixed, so the interface isn't abrupt: the barrier there is that of the mixed layer found, and not of the contact's own crystal and face, and the interface energy includes the heat of that reaction, as far as this thin cell and short search let it go", "the search could add or remove atoms at the chemical potentials given, as if from a reservoir, and the interface energy includes what that gained; had the two crystals been their only source, with pure elements left over or the alloy's proportions shifted, the same cells would give 1.29 J/m², or less if those elements reacted in turn", "along (001) this ordered alloy is a stack of pure planes, and the search tried only three of each face's four endings, so which parent compound's layer meets the contact, and a surplus of up to a plane, may come from that limit or from only a slight preference"]}, "run_times": ["structure search with the learned potential PET-MAD, 4 runs (151 to 208 atoms): 650 to 1,336 s each on 16 vCPUs (AMD EPYC).", "r²SCAN relaxation in our DFT code, 4 runs (151 to 208 atoms): 290 to 383 s each on 16 vCPUs (AMD EPYC).", "r²SCAN single point in our DFT code (208 atoms): 1,009 s on 60 vCPUs (Intel Xeon).", "r²SCAN single point in our DFT code, 2 runs (151 to 165 atoms): 251 to 261 s each on 16 vCPUs (AMD EPYC).", "r²SCAN single point in our DFT code (203 atoms): 264 s on 60 vCPUs (Intel Xeon)."]}